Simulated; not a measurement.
{"formula": "La2YPd2", "space_group": "P4/mbm", "property": "Bader charges", "method": {"name": "r²SCAN, with Bader's analysis of the density", "program": "our DFT code", "known_error": "In our tests on over 100 crystals, our DFT code's and VASP's mean charges of an element differed by 0.01 e in the median, and by about 0.3 e at most, in perchlorates, where our DFT code's match a calculation with all the electrons."}, "notes": ["A Bader charge is not an oxidation state: in a salt it's usually smaller, and in an alloy it also counts how the atoms share the space.", "Our own script averages the atoms' charges, and gives any maximum of the density on a bond between two like atoms of a non-metal or metalloid to those atoms.", "Electrons between the atoms, as in an electride, count as an atom's unless the density has a maximum there."], "values": {"mean_charges_e": {"La": 1.2, "Y": 0.87, "Pd": -1.63}, "mean_basin_volumes_Å3": {"La": 24.6, "Y": 24.4, "Pd": 29.3}}, "structure": {"cell": {"a": 8.019, "c": 4.116}, "sites": [["La", "4g", 0.1694, 0.6694, 0], ["Y", "2b", 0, 0, 0.5], ["Pd", "4h", 0.3701, 0.8701, 0.5]], "relaxed_in": "r²SCAN", "starting_structure": "a calculated one from the Open Quantum Materials Database"}, "ground_state": {"method": "r²SCAN", "program": "our DFT code", "energy_above_hull_meV_per_atom": 43, "magnetic_order": "none"}, "run_times": {"this_property": ["Our DFT code, r²SCAN single point with Bader charges (10 atoms, 350 k-points): 25 s on 4 vCPUs (AMD EPYC)."]}}